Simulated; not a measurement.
{"material": "Cu(001) on MoB₂(10−14) (rhombohedral MoB₂ structure)", "family": "metal films on borides", "design": {"metal": "Cu(001)", "substrate": "MoB2(10-14)"}, "interface": "Cu(001) on MoB₂(10−14) (rhombohedral MoB₂ structure)", "metal_structure": "fcc", "model": "A clean film on a clean face, at 0 K. It is strained to a common cell with at least six of its atoms to a layer, and never to a smaller one or a multiple of that, even where the two lattices match, so it usually meets the face at many different sites. The work of adhesion is the work to part them, or twice the metal's surface energy if that is less. The contact angle follows from it by the Young–Dupré equation.", "method": "r²SCAN+rVV10 with PAW at 450 eV, in the DFT code. The learned potential PET-MAD searched for the face's reconstruction and the film's placing, and DFT relaxed the lowest that it found, with the ceramic's lower half held and the film's outer layers rigid. There is no dipole correction. Each material's crystal and surface energy, and an insulator's band edges, were calculated once beforehand, and aren't among this design's timed runs.", "check_against_measurements": {"summary": "The work of adhesion was compared with published wetting, mostly read at second hand (Samsonov 1973, Passerone 2006 and 2007, and others). Nearly all is of liquid drops, whose works were divided by 0.78, the median ratio of the liquids' measured tensions to the calculated surface energies. On 18 pairs, changes were 1.21 J/m² off, against 1.36 for predicting none. All 18 were calculated to wet fully, though 13 were measured at over 90°, perhaps on oxidised faces. Each value is then twice the metal's surface energy, whatever the substrate. With one disputed pair, Cu on TiB₂, the method is no better than predicting no change. The height is unchecked. Those pairs are all on TiB₂, ZrB₂ and HfB₂, so the other borides are unchecked, as are films of Sb, Bi and compounds.", "properties": {"work of adhesion": {"bar": "missed, with an error in a change of 1.21 J/m² where at most 0.45 was allowed, and 55% of signs right where 80% were needed", "least_change_taken_as_resolved": "1.3 J/m²"}}}, "work_of_adhesion_J_per_m2": 3.29, "work_to_part_J_per_m2": 3.29, "work_to_part_before_sides_relax_J_per_m2": 3.73, "work_to_part_by_PET_MAD_J_per_m2": 2.64, "given_back_as_sides_relax_J_per_m2": {"film": 0.23, "ceramic": 0.21}, "contact_angle_degrees": 51, "metal_surface_energy_J_per_m2": 2.02, "ceramic_surface_energy_mean_of_both_faces_J_per_m2": 2.72, "first_layer_above_highest_ceramic_atom_angstrom": 1.68, "first_layer_to_nearest_ceramic_atom": {"Cu–B": {"least_angstrom": 2.1, "mean_angstrom": 2.23, "film_atoms": 11, "film_atoms_near_the_least": 11, "near_means_within_angstrom": 0.35}, "Cu–Mo": {"least_angstrom": 2.48, "mean_angstrom": 2.7, "film_atoms": 11, "film_atoms_near_the_least": 8, "near_means_within_angstrom": 0.35}}, "in_the_top_angstrom_of_a_cell_of_the_bare_face": "4 B and 2 Mo", "area_angstrom2": 70.2, "film_principal_strains": [0.0657, -0.0561], "angle_as_laid_between_film_shortest_in_plane_bond_and_face_shortest_repeat_degrees": 36.4, "k_mesh": [3, 3, 1], "crystals": ["MoB₂ is indexed in R-3m, with a = 3.010 Å, c = 20.848 Å, as DFT relaxed it. It started from the Materials Project's entry mp-2331, which PET-MAD relaxed first."], "structure_relaxed_by_PET_MAD": {"cell_angstrom": [[-8.332, 0.0, 0.0], [3.261, -8.419, 0.0], [0.0, 0.0, 26.083]], "elements": ["B", "B", "B", "Mo", "Mo", "Mo", "B", "B", "B", "B", "B", "B", "Mo", "Mo", "Mo", "B", "B", "B", "B", "B", "B", "Mo", "Mo", "Mo", "B", "B", "B", "B", "B", "B", "Mo", "Mo", "Mo", "B", "B", "B", "B", "B", "B", "Mo", "Mo", "Mo", "B", "B", "B", "B", "B", "B", "Mo", "Mo", "Mo", "B", "B", "B", "B", "B", "B", "Mo", "Mo", "Mo", "B", "B", "B", "B", "B", "B", "Mo", "Mo", "Mo", "B", "B", "B", "Cu", "Cu", "Cu", "Cu", "Cu", "Cu", "Cu", "Cu", "Cu", "Cu", "Cu", "Cu", "Cu", "Cu", "Cu", "Cu", "Cu", "Cu", "Cu", "Cu", "Cu", "Cu", "Cu", "Cu", "Cu", "Cu", "Cu", "Cu", "Cu", "Cu", "Cu", "Cu", "Cu", "Cu", "Cu", "Cu", "Cu", "Cu", "Cu", "Cu", "Cu", "Cu", "Cu", "Cu"], "positions_angstrom": [[0.429, -6.287, 5.642], [-0.658, -3.481, 5.642], [-1.745, -0.674, 5.642], [1.458, -4.276, 5.605], [0.371, -1.469, 5.605], [2.545, -7.082, 5.605], [-3.638, -7.864, 5.5], [-4.725, -5.057, 5.5], [-5.812, -2.251, 5.5], [-3.693, -6.271, 6.03], [-4.78, -3.465, 6.03], [-5.867, -0.658, 6.03], [-1.596, -7.073, 6.47], [-2.683, -4.266, 6.47], [-3.77, -1.46, 6.47], [-0.494, -5.031, 6.341], [-1.581, -2.225, 6.341], [0.593, -7.838, 6.341], [0.823, -4.522, 7.714], [-0.264, -1.716, 7.714], [1.91, -7.328, 7.714], [-4.208, -8.085, 7.805], [-5.295, -5.278, 7.805], [-6.382, -2.472, 7.805], [-3.097, -6.041, 7.842], [-4.184, -3.234, 7.842], [-5.271, -0.428, 7.842], [-2.194, -7.305, 8.647], [-3.281, -4.498, 8.647], [-4.368, -1.692, 8.647], [-1.04, -5.244, 8.709], [-2.128, -2.438, 8.709], [0.047, -8.051, 8.709], [1.189, -5.994, 8.776], [0.102, -3.188, 8.776], [-0.985, -0.382, 8.776], [-4.784, -8.316, 10.052], [-5.871, -5.502, 10.046], [-6.958, -2.693, 10.055], [-3.643, -6.253, 10.132], [-4.731, -3.44, 10.133], [-5.814, -0.64, 10.145], [-1.411, -7.003, 10.2], [-2.496, -4.194, 10.197], [-3.583, -1.387, 10.2], [-1.622, -5.469, 11.004], [-2.71, -2.662, 11.004], [-0.538, -8.278, 11.013], [0.608, -6.221, 11.045], [-0.475, -3.414, 11.058], [-1.566, -0.609, 11.063], [-5.509, -6.985, 11.1], [-6.593, -4.164, 11.097], [-7.68, -1.362, 11.134], [-4.237, -6.503, 12.408], [-5.309, -3.67, 12.453], [-6.399, -0.88, 12.442], [-2.045, -7.234, 12.439], [-3.124, -4.436, 12.42], [-4.199, -1.633, 12.45], [-0.95, -5.192, 12.651], [-2.006, -2.384, 12.624], [0.134, -8.012, 12.657], [-0.022, -6.437, 13.369], [-1.046, -3.629, 13.364], [-2.162, -0.825, 13.422], [1.133, -4.447, 13.216], [0.024, -1.623, 13.268], [2.16, -7.197, 13.227], [-3.929, -7.987, 13.388], [-5.036, -5.226, 13.29], [-6.095, -2.364, 13.464], [-0.401, -8.001, 14.822], [-4.613, -1.768, 15.118], [-2.295, -2.543, 14.779], [-1.81, -5.004, 14.836], [-2.894, -7.115, 15.108], [-3.611, -9.339, 15.277], [-4.419, -4.132, 14.956], [-5.329, -6.294, 15.393], [2.192, -8.749, 15.308], [-7.435, -3.234, 15.366], [0.518, -5.778, 15.334], [1.315, -7.197, 17.064], [0.489, -9.423, 16.916], [-0.124, -1.768, 17.046], [-0.754, -4.079, 16.953], [-1.237, -6.403, 16.944], [-1.926, -8.635, 16.986], [-3.245, -3.292, 16.966], [-3.662, -5.594, 16.972], [-4.471, -7.876, 17.042], [-5.798, -2.532, 17.066], [-6.364, -4.817, 17.029], [-0.314, -7.898, 18.803], [-4.201, -1.774, 18.803], [-1.632, -2.54, 18.803], [-2.258, -4.836, 18.803], [-2.883, -7.132, 18.803], [-3.509, -9.428, 18.803], [-4.826, -4.07, 18.803], [-5.452, -6.367, 18.803], [2.255, -8.663, 18.803], [-7.395, -3.305, 18.803], [0.311, -5.601, 18.803], [1.283, -7.132, 20.584], [0.658, -9.428, 20.584], [-0.035, -1.774, 20.584], [-0.66, -4.07, 20.584], [-1.286, -6.367, 20.584], [-1.911, -8.663, 20.584], [-3.229, -3.305, 20.584], [-3.855, -5.601, 20.584], [-4.48, -7.898, 20.584], [-5.798, -2.54, 20.584], [-6.424, -4.836, 20.584]]}, "structure_relaxed_by_DFT": {"cell_angstrom": [[-8.332, 0.0, 0.0], [3.261, -8.419, 0.0], [0.0, 0.0, 26.083]], "elements": ["B", "B", "B", "Mo", "Mo", "Mo", "B", "B", "B", "B", "B", "B", "Mo", "Mo", "Mo", "B", "B", "B", "B", "B", "B", "Mo", "Mo", "Mo", "B", "B", "B", "B", "B", "B", "Mo", "Mo", "Mo", "B", "B", "B", "B", "B", "B", "Mo", "Mo", "Mo", "B", "B", "B", "B", "B", "B", "Mo", "Mo", "Mo", "B", "B", "B", "B", "B", "B", "Mo", "Mo", "Mo", "B", "B", "B", "B", "B", "B", "Mo", "Mo", "Mo", "B", "B", "B", "Cu", "Cu", "Cu", "Cu", "Cu", "Cu", "Cu", "Cu", "Cu", "Cu", "Cu", "Cu", "Cu", "Cu", "Cu", "Cu", "Cu", "Cu", "Cu", "Cu", "Cu", "Cu", "Cu", "Cu", "Cu", "Cu", "Cu", "Cu", "Cu", "Cu", "Cu", "Cu", "Cu", "Cu", "Cu", "Cu", "Cu", "Cu", "Cu", "Cu", "Cu", "Cu", "Cu", "Cu"], "positions_angstrom": [[0.429, -6.287, 5.642], [-0.658, -3.481, 5.642], [-1.745, -0.674, 5.642], [1.458, -4.276, 5.605], [0.371, -1.469, 5.605], [2.545, -7.082, 5.605], [-3.638, -7.864, 5.5], [-4.725, -5.057, 5.5], [-5.812, -2.251, 5.5], [-3.693, -6.271, 6.03], [-4.78, -3.465, 6.03], [-5.867, -0.658, 6.03], [-1.596, -7.073, 6.47], [-2.683, -4.266, 6.47], [-3.77, -1.46, 6.47], [-0.494, -5.031, 6.341], [-1.581, -2.225, 6.341], [0.593, -7.838, 6.341], [0.823, -4.522, 7.714], [-0.264, -1.716, 7.714], [1.91, -7.328, 7.714], [-4.208, -8.085, 7.805], [-5.295, -5.278, 7.805], [-6.382, -2.472, 7.805], [-3.097, -6.041, 7.842], [-4.184, -3.234, 7.842], [-5.271, -0.428, 7.842], [-2.194, -7.305, 8.647], [-3.281, -4.498, 8.647], [-4.368, -1.692, 8.647], [-1.04, -5.244, 8.709], [-2.128, -2.438, 8.709], [0.047, -8.051, 8.709], [1.189, -5.994, 8.776], [0.102, -3.188, 8.776], [-0.985, -0.382, 8.776], [-4.813, -8.33, 10.04], [-5.902, -5.516, 10.036], [-6.987, -2.704, 10.04], [-3.651, -6.254, 10.124], [-4.741, -3.446, 10.123], [-5.822, -0.644, 10.132], [-1.434, -7.011, 10.19], [-2.519, -4.204, 10.189], [-3.605, -1.396, 10.191], [-1.63, -5.475, 10.984], [-2.72, -2.667, 10.983], [-0.542, -8.282, 10.991], [0.586, -6.232, 11.021], [-0.494, -3.424, 11.032], [-1.581, -0.615, 11.036], [-5.519, -6.989, 11.076], [-6.602, -4.176, 11.082], [-7.689, -1.371, 11.107], [-4.26, -6.516, 12.386], [-5.334, -3.678, 12.431], [-6.422, -0.896, 12.413], [-2.059, -7.25, 12.413], [-3.127, -4.441, 12.404], [-4.21, -1.637, 12.423], [-0.958, -5.202, 12.638], [-2.012, -2.384, 12.6], [0.126, -8.018, 12.644], [-0.025, -6.442, 13.353], [-1.062, -3.634, 13.344], [-2.158, -0.821, 13.398], [1.12, -4.445, 13.204], [0.022, -1.636, 13.248], [2.149, -7.193, 13.202], [-3.951, -7.998, 13.341], [-5.051, -5.234, 13.29], [-6.119, -2.374, 13.417], [-0.415, -7.992, 14.83], [-4.597, -1.787, 15.071], [-2.255, -2.473, 14.788], [-1.875, -4.887, 14.905], [-2.907, -7.056, 15.049], [-3.579, -9.303, 15.215], [-4.302, -4.148, 14.926], [-5.364, -6.238, 15.351], [2.197, -8.708, 15.274], [-7.372, -3.209, 15.345], [0.469, -5.757, 15.309], [1.308, -7.186, 17.003], [0.485, -9.411, 16.859], [-0.117, -1.748, 16.972], [-0.668, -4.082, 16.942], [-1.271, -6.387, 16.903], [-1.92, -8.621, 16.92], [-3.192, -3.294, 16.931], [-3.691, -5.577, 16.944], [-4.464, -7.856, 16.978], [-5.762, -2.516, 17.022], [-6.375, -4.795, 16.991], [-0.304, -7.888, 18.73], [-4.19, -1.765, 18.73], [-1.621, -2.53, 18.73], [-2.247, -4.827, 18.73], [-2.872, -7.123, 18.73], [-3.498, -9.419, 18.73], [-4.816, -4.061, 18.73], [-5.441, -6.357, 18.73], [2.266, -8.654, 18.73], [-7.385, -3.296, 18.73], [0.322, -5.592, 18.73], [1.294, -7.123, 20.51], [0.668, -9.419, 20.51], [-0.024, -1.765, 20.51], [-0.65, -4.061, 20.51], [-1.275, -6.357, 20.51], [-1.901, -8.654, 20.51], [-3.218, -3.296, 20.51], [-3.844, -5.592, 20.51], [-4.47, -7.888, 20.51], [-5.787, -2.53, 20.51], [-6.413, -4.827, 20.51]]}, "run_times": ["search of a film's placings with PET-MAD (116 atoms): 74 s on 16 vCPUs (AMD EPYC).", "r²SCAN+rVV10 relaxation of a slab, 5 runs (44 to 116 atoms): 57 to 333 s each on 16 vCPUs (AMD EPYC, Intel Xeon)."]}